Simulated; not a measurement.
{"formula": "Y2Al3", "space_group": "Immm", "property": "optical response and colour of a metal", "method": {"name": "r²SCAN", "program": "dft", "known_error": "In our tests on 21 metals, its reflectance near 633 nm missed the measured one by 4 percentage points in the median, but by 19 to 28 in copper, TiN and AuAl₂, and in an earlier test by 38 in VN."}, "notes": ["The spectrum is that of independent particles, without local fields or spin–orbit coupling. The free electrons' damping isn't calculated, but taken as 0.1 eV. The transitions between bands are smeared by 0.1 eV, and their lifetimes, which would smooth peaks and dips, are left out.", "A reflectance is a flat surface's at normal incidence, and the colour is that of its mirror reflection in daylight. They and ε are means over polarisations. The film is free-standing and has that mean ε, and the sunlight is AM1.5G. The sphere is far smaller than the wavelength, and a value for a range is a mean over photon energy. The dip is the lowest clear local minimum from 390 to 750 nm, and its place is only rough.", "These are the figures of the magnetic order that is given, and can change much with that order. The plasma energy and colour can be far off if the moments are false.", "The lowest plasmon is taken as the first energy at which ε₁ rises through zero with an ε₂ under 2, or under 5 if that zero is sharp. The strongest peak of energy loss can lie far higher. Over 8 eV ε₁ often grazes zero, so the plasmon can be many eV wide, and another zero could have counted. Its energy hasn't been tested against measurement."], "caution": "The crystal's structure or ground state is in some doubt; see the notes after the results.", "structure": {"cell": {"a": 4.198, "b": 5.847, "c": 9.282}, "sites": [["Y", "4i", 0, 0, 0.2915], ["Al", "2b", 0, 0.5, 0.5], ["Al", "4g", 0, 0.2721, 0]], "relaxed_in": "r²SCAN", "starting_structure": "a calculated one from the Alexandria database"}, "values": {"unscreened_plasma_energy_of_free_electrons_eV": 4.13, "least_unscreened_plasma_energy_over_polarisations_eV": 2.56, "polarisation_of_plasmon_and_onset": "along a", "lowest_plasmon_eV": 13.55, "interband_onset_eV": null, "reflectance_percent": {"450 nm": 48, "550 nm": 53, "633 nm": 55, "650 nm": 55}, "permittivity_at_633_nm": {"ε1": -0.42, "ε2": 21}, "dip_in_reflectance": {"wavelength_nm": 440, "reflectance_percent": 48}, "interband_ε2": {"0.5 eV": 38, "0.75 eV": 21, "1 eV": 23, "1.25 eV": 23, "1.5 eV": 20, "2 eV": 20, "3 eV": 14, "5 eV": 7.5}, "plasmonic_quality_−ε1/ε2_at_633_nm": 0.02, "colour_CIELAB": {"L*": 78, "a*": 0, "b*": 5, "C*": 5}, "sunlight_absorbed_by_an_opaque_piece_percent": 45, "daylight_through_a_10_nm_film_percent": 25, "width_of_hyperbolic_range_eV": 0.0, "absorption_of_a_small_sphere_in_water_um2_per_um3": {"400 to 700 nm": 15, "700 to 1350 nm": 5.4}, "mean_interband_ε2_from_800_to_2500_nm": 23}, "ground_state": {"method": "r²SCAN", "program": "dft", "energy_above_hull_meV_per_atom": 71, "magnetic_order": "ferromagnetic"}, "notes_on_the_results": {"notes": ["The free electrons' plasma energy is 4.13 eV (5.0 along a, 4.5 along b and 2.6 along c). The plasmon is given for light polarised along a, where the crystal conducts best. That polarisation's ε₁ first rises through zero at 2.71 eV, but with an ε₂ of 10 that is too damped to count as a plasmon. The lowest zero that is sharp, or has little loss, is the plasmon at 13.55 eV.", "For light polarised along a, the ε₂ of the transitions between bands is already over 1 at 0.3 eV, the lowest energy that is looked at, so no onset is given. A clear window, in which it stays under 1 just above the plasmon, is looked for only where the plasmon lies under 5 eV.", "At 633 nm, by axis, ε is −1.9 + 18i along a, −5.0 + 26i along b and 5.7 + 19i along c. Depending on the polarisation, it reflects 54% along a, 61% along b and 49% along c, a contrast of 12 points.", "The absorption of a small sphere of it in water has no strong, clear peak between 0.5 and 5 eV, but rises to 71 μm² per μm³ by 5 eV. The sphere's plasmon needs ε₁ near −3.5 and a small ε₂.", "From 0.58 eV to 3.30 eV, ε₁ is negative for one polarisation and positive for another, and that is the widest of several such stretches. But to count as hyperbolic it has to be larger in size than ε₂ in both, and no such range is 0.05 eV wide. Within that stretch it comes nearest at 0.87 eV, where ε is −13 + 23i along a, −6.5 + 32i along b and 8.6 + 16i along c.", "The remaining notes are on the crystal's structure and ground state.", "Another structure of this formula, one from Alexandria in space group Fdd2, lies 26 meV per atom below the crystal.", "DFT often gives a metal weak moments that the real one lacks, so this one's may not be real."]}, "run_times": {"this_property": ["r²SCAN single point with independent-particle optics (5 atoms, 864 k-points, 60 bands, k·p interpolation between the k-points, spin-polarised): 2.2 min on 4 vCPUs (Intel Xeon)."]}}